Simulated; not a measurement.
{"step": "HfF2* + H* → HfF* + HF*", "face": "HfSi(210)", "about": "Part of a network of reactions for the thermal atomic layer deposition of HfSi on itself. The slab was cut from the crystal at rev-vdW-DF2's lattice (a = 6.878, b = 3.778, c = 5.234 Å), and is 6.0 Å thick, with its lowest 42% of atoms held and Si outermost. In rev-vdW-DF2 it had the lowest surface energy of 39 endings of 9 low-index faces that aren't polar, each in its smallest cell, at chemical potentials midway between those of the film's equilibria with its two neighbouring solids. In rev-vdW-DF2's tests of this slab with Cl, CO and an adatom, a finer k-mesh than the energies' moved an energy of adsorption by up to 0.004 eV (0.2%), a wider cell (where the site was the same) by 0.009 eV (0.5%), and more held layers by 0.07 eV (4.1%), where the percentages are of those energies' mean size.", "method": "Plane-wave PAW DFT in our DFT code. rev-vdW-DF2 made the structures and vibrations, from starts that learned potentials proposed, and r²SCAN+rVV10, optB88-vdW and RPBE are single points on those structures. optB88-vdW is close kin to rev-vdW-DF2, so their agreement shows little, and RPBE has no dispersion, so it binds large fragments too weakly. A star marks what is adsorbed. Each fragment is alone in its cell on a clean face, where a film that grows is crowded and rough. Energies are electronic, with no zero-point energy unless they say so. The slab is Hf24Si24, with its lowest 20 atoms held, in a cell of 1.07 nm² by 22.5 Å, with a dipole correction. Its k-mesh is 2×2 shifted for structures and 3×3 for energies, which are extrapolated from a Gaussian smearing of 0.2 eV. Each energy had a search for lower electronic states. rev-vdW-DF2's also tested for a magnet, and the other methods have spin only where it found one. Wavenumbers are with the slab held still, so by the reduced mass the stretch of a bond to one of its atoms is too low, by up to about half where that atom is much the lighter. Reactants and products are each at their lowest found, and apart, from runs that aren't among those timed here. Atoms count as bonded within 1.22 times the sum of their covalent radii plus 0.1 Å, and hollows of different stacking aren't told apart.", "search": "The learned potential PET-MAD began 18 scans and 40 guesses with the bonds half made, and refined the lowest, which it also tried at 24 other places. Another learned potential climbed from 32 copies of the lowest tops. DFT tried 3 of the lowest paths, and a lower one may exist. Moves between sites and conformers are taken to be faster than the step. One calculator jumped between all these structures, which is the likely cause of any warning on its trajectory's energy.", "known_errors": ["Against 15 barriers of small molecules on Ru, Rh, Ir and NiAl, derived from measurements (three are those of functionals that match molecular beams, one of them RPBE), the mean absolute error was 0.41 eV (46% of the mean size) in rev-vdW-DF2, 0.50 (55%) in r²SCAN+rVV10, 0.35 (39%) in optB88-vdW and 0.16 (18%) in RPBE. On average rev-vdW-DF2 put the 7 from the gas 0.56 eV (77%) too low, the 5 splittings on the surface 0.29 eV (31%) too low and the 3 recombinations 0.28 eV (22%) too high. In rev-vdW-DF2, 29 differences between them of over 0.2 eV (0.87 on average) were 58% off, and 86% had the right sign. So rev-vdW-DF2 missed our pass mark (0.2 eV and 25%, with differences under 50% off and 85% right in sign). RPBE met it. Trends between faces are barely tested. No measured case had a halogen, a precursor or a large ligand, or was on Mo or a silicide.", "In all 26 whole reactions that were checked against tabulated enthalpies (of metal halides, carbonyls and RuO₄), all four methods put the way from the gaseous precursor to the film too far uphill, by a mean 1.6 to 1.9 eV a molecule (47% to 57% of the mean size). Their spread doesn't show this error, and how it's shared among the steps is unknown.", "A random 162 steps were searched again on PET-MAD alone, about three times as hard and from another seed. In rev-vdW-DF2 its top was over 0.1 eV lower (about 14% of a typical barrier) in 24, and that much higher in 11. Only 10 of the lower ones were converged saddles that lead to the products, and those were at most 0.5 eV lower.", "As a test of the program alone, VASP made r²SCAN+rVV10 single points on the same structures for 1099 steps of smaller fragments without spin. Its barriers differed from our DFT code's by a mean 0.004 eV (0.6% of their mean size), and by at most 0.03."], "outcome": "The top is a saddle that was converged on DFT's forces, with a negative curvature along its mode. DFT relaxations from its two sides gave the structures before and after it. Those could stop at 0.05 eV/Å, so either may be a shelf and no true minimum.", "top_above_the_reactants_eV": {"rev-vdW-DF2": 2.6, "r²SCAN+rVV10": 2.82, "optB88-vdW": 2.67, "RPBE": 2.26, "range": "0.56 eV, 22% of their mean size (0.22 eV without RPBE)"}, "reaction_energy_eV": {"rev-vdW-DF2": 2.32, "r²SCAN+rVV10": 2.51, "optB88-vdW": 2.39, "RPBE": 1.93, "range": "0.58 eV, 25% of their mean size (0.19 eV without RPBE)", "signs": "agree"}, "rates": {"about": "By transition-state theory, at kT/h over the highest in free energy of the top and the two sides, with no tunnelling, diffusion or count of equivalent paths. Where two fragments meet, a constant is per site, and is to be multiplied by both coverages. The adsorbate's atoms vibrate harmonically on a rigid slab, with imaginary modes and those under 50 cm⁻¹ raised to that, which understates the entropy of what is loosely bound.", "°C": [200, 300, 400], "forward": {"rev-vdW-DF2_zero_point_change_to_the_top_eV": -0.07, "rev-vdW-DF2_prefactor_over_the_top_at_300_°C_per_s": "1.1e+14", "log10_rate_constant_per_s": {"rev-vdW-DF2": [-12.9, -8.1, -4.8], "r²SCAN+rVV10": [-15.3, -10.1, -6.4], "optB88-vdW": [-13.7, -8.8, -5.3], "RPBE": [-9.4, -5.2, -2.3], "range": [5.9, 4.9, 4.1], "range_without_RPBE": [2.4, 2.0, 1.6]}}, "backward": {"rev-vdW-DF2_zero_point_change_to_the_top_eV": -0.11, "rev-vdW-DF2_prefactor_over_the_top_at_300_°C_per_s": "3.9e+12", "log10_rate_constant_per_s": {"rev-vdW-DF2": [10.8, 11.1, 11.4], "r²SCAN+rVV10": [10.5, 10.9, 11.2], "optB88-vdW": [10.8, 11.1, 11.4], "RPBE": [10.1, 10.6, 10.9], "range": [0.7, 0.5, 0.5], "range_without_RPBE": [0.3, 0.2, 0.2]}}}, "in_rev-vdW-DF2": {"apart": {"HfF2*": "Hf to 3 Hf and 2 Si; F to 1 Hf (×2)", "H*": "H to 2 Hf", "HfF*": "Hf to 4 Hf and 2 Si", "HF*": "F to 1 Hf"}, "along_the_path": {"before": {"eV_against_the_top_on_the_structures_mesh": -2.39, "parting_Hf1–F2_Å": 2.03, "forming_F2–H4_Å": 2.7, "bonded": "Hf to 4 Hf and 2 Si; F to 1 Hf; H to 2 Hf and 1 Si"}, "top": {"eV_against_the_top_on_the_structures_mesh": 0.0, "parting_Hf1–F2_Å": 3.51, "forming_F2–H4_Å": 1.18, "bonded": "Hf to 4 Hf and 2 Si; F to 1 Hf; H to 1 Hf"}, "after": {"eV_against_the_top_on_the_structures_mesh": -0.09, "parting_Hf1–F2_Å": 3.46, "forming_F2–H4_Å": 0.99, "bonded": "Hf to 4 Hf and 2 Si; F to 1 Hf"}}, "at_the_top": {"bonds_to_the_slab_Å": {"Hf1–Si(s)": [2.59, 2.83], "Hf1–Hf(s)": [3.13, 3.2, 3.32, 3.67], "F2–Hf(s)": [2.22], "H4–Hf(s)": [2.26]}, "own_bonds_Å": {"Hf1–F3": 1.92, "F2–H4": 1.18}, "bader_charge_e": 0.07, "bader_charges_e": {"Hf1": 1.21, "F2": -0.71, "F3": -0.71, "H4": 0.28}, "work_function_eV": {"clean": 4.4, "with_it": 4.95}, "d_band_centre_of_the_bonded_atoms_when_clean_eV": 1.42, "largest_move_of_a_slab_atom_Å": 0.4, "wavenumbers_cm-1": "891i 33 51 75 96 100 127 207 411 592 607 1158", "structure_Å": "Hf1 0.00 0.00 1.47; F2 2.36 -2.58 1.77; F3 0.39 0.35 3.31; H4 3.30 -2.13 1.23; Si(s) -0.21 -0.14 -1.11; Hf(s) -2.85 -0.07 -0.85; Hf(s) 2.18 1.06 -0.81; Hf(s) 1.62 -2.14 -0.28; Hf(s) -0.74 2.40 -0.40; Si(s) -1.11 -2.20 0.07"}}, "run_times": ["a search for a fragment's poses with the learned potential PET-MAD (51 atoms): 231 s on 16 vCPUs (AMD EPYC).", "a search for a step's saddles with the learned potential PET-MAD (52 atoms): 1,236 s on 16 vCPUs (AMD EPYC).", "rev-vdW-DF2 search for a saddle and its ends in our DFT code, with the learned potential PET-MAD choosing the steps, 2 runs (52 atoms): 368 to 393 s each on 16 vCPUs (AMD EPYC).", "rev-vdW-DF2 relaxation of a slab in our DFT code (48 atoms): 69 s on 16 vCPUs (Intel Xeon).", "rev-vdW-DF2 single point on a slab in our DFT code, with a search for lower electronic states, 3 runs (48 to 52 atoms): 25 to 248 s each on 16 vCPUs (Intel Xeon).", "r²SCAN+rVV10 single point on a slab in our DFT code, with a search for lower electronic states, 2 runs (48 to 52 atoms): 90 to 109 s each on 16 vCPUs (AMD EPYC).", "optB88-vdW single point on a slab in our DFT code, with a search for lower electronic states, 2 runs (48 to 52 atoms): 48 to 50 s each on 16 vCPUs (AMD EPYC, Intel Xeon).", "RPBE single point on a slab in our DFT code, with a search for lower electronic states, 2 runs (48 to 52 atoms): 24 to 26 s each on 16 vCPUs (AMD EPYC).", "searches for saddles and their ends with a learned potential, and not DFT (52 atoms): 17 s on one shared H100.", "rev-vdW-DF2 force constants of an adsorbate by finite differences in our DFT code (52 atoms): 251 s on 16 vCPUs (AMD EPYC)."]}